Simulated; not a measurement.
{"formula": "YPd2Al9", "space_group": "I4_1/amd", "property": "orbital make-up of the electronic states", "method": {"name": "r²SCAN, with Löwdin's projections of the states", "program": "our DFT code", "known_error": "In our tests on 61 crystals, our DFT code and VASP agreed within 0.05 eV on a centre and 1 point on a share nine times in ten, but another choice of orbitals often changes a share by 10 to 60% of itself, and typically moves a centre by 0.1 eV, or by 0.3 for an early metal's d and 0.7 for a metal's p."}, "notes": ["Our DFT code projects the states on free atoms' orbitals, made orthogonal by Löwdin's method, and our own script averages over energy, so counts and shares are approximate.", "A shell's centre is the mean energy of the middle 80% of its filled states, over all its element's atoms, and its marks are the means around their 10% and 90% points. Its count includes its share of the bonds, so a formally empty shell has one too.", "Energies are from the Fermi level, and states are counted down to −12 eV, or −17 for Y 4d and Al 3p. A shell may have gaps between its marks, so its centre is a mean and needn't be a level. Weight in a distant band can pull a mark far out, and the centre too.", "Densities of states are of both spins, and are converged to about 5%, except beside narrow peaks and in dips. Those at the Fermi level are averaged over about 0.1 eV, so beside a steep edge they take in its tail.", "The rest of the states lies in shells that aren't named, such as most elements' outer s, or in no orbital, as between the atoms. Most metals' empty p shells aren't projected on, so their neighbours' counts and shares take in part of that weight.", "The d shell of Y is wide enough to take in part of the neighbours' states, so its weight in the filled states and at the Fermi level can be too high."], "values": {"filled_shells": {"Y 4d": {"electrons_per_atom": 2.1, "centre_eV": -2.56, "lower_mark_eV": -6.5, "upper_mark_eV": -0.4}, "Pd 4d": {"electrons_per_atom": 9.3, "centre_eV": -4.83, "lower_mark_eV": -6.4, "upper_mark_eV": -3.0}, "Al 3p": {"electrons_per_atom": 2.2, "centre_eV": -4.41, "lower_mark_eV": -8.7, "upper_mark_eV": -1.0}}, "states_at_the_fermi_level_per_eV_per_atom": 0.39, "mean_states_per_eV_per_atom_in_ranges_from_the_fermi_level": {"−1.5 to 0 eV": 0.31, "−0.3 to 0 eV": 0.33, "0 to 0.3 eV": 0.44, "0 to 1.5 eV": 0.43}, "shares_at_the_fermi_level_percent": {"Al 3p": 42, "Y 4d": 16, "Pd 4d": 7, "the rest": 35}, "states_at_the_fermi_level_per_eV_per_atom_of_its_element": {"Y 4d": 0.74, "Pd 4d": 0.16, "Al 3p": 0.22}}, "structure": {"origin_choice": 2, "cell": {"a": 10.684, "c": 7.043}, "sites": [["Y", "4a", 0, 0.75, 0.125], ["Pd", "8d", 0, 0, 0.5], ["Al", "4b", 0, 0.25, 0.375], ["Al", "32i", 0.122, 0.0485, 0.1807]], "relaxed_in": "r²SCAN", "starting_structure": "a calculated one from the Alexandria database"}, "ground_state": {"method": "r²SCAN", "program": "our DFT code", "energy_above_hull_meV_per_atom": 92, "magnetic_order": "none"}, "notes_on_the_results": {"notes": ["Within 1.5 eV of the Fermi level the density of states, per eV and atom and averaged over about 0.1 eV, is highest (0.47) at +1.45 eV. Within 1.5 eV of the Fermi level it is lowest (0.25) at the lower end of that range."]}, "run_times": {"this_property": ["Our DFT code, r²SCAN single point with density of states (24 atoms, 6×6×6 k-mesh, 11×11×11 k-mesh for the density of states): 40 s on 16 vCPUs (AMD EPYC)."]}}